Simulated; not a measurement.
{"material": "β-Al₀.₅In₀.₅GaO₃/β-Al₀.₂₅In₀.₂₅Ga₁.₅O₃ on β-Ga₂O₃(001)", "family": "junctions of β-Ga₂O₃'s alloys", "design": {"substrate": "beta-Ga2O3", "face": "001", "first": "beta-Al0.5In0.5GaO3", "second": "beta-Al0.25In0.25Ga1.5O3"}, "junction": "β-Al₀.₅In₀.₅GaO₃/β-Al₀.₂₅In₀.₂₅Ga₁.₅O₃ on β-Ga₂O₃(001)", "structure": "β-gallia", "substrate": "β-Ga₂O₃", "face": "(001)", "method": {"program": "dft", "version": "0.2.0 for most permittivities and relaxations of superlattices", "settings": "PAW at 520 eV. Each layer is relaxed in r²SCAN as a strained bulk crystal. Its band edges are those of a dielectric-dependent hybrid, which is PBE0 with its share of exact exchange set once to the inverse of the layer's electronic permittivity in r²SCAN. r²SCAN adds the shifts from a finer k-mesh and from spin–orbit coupling. The potentials at the atoms of an r²SCAN superlattice line up the two layers, whose middles are held while the interfaces relax, and the barriers are the mean of its two interfaces'."}, "check_against_measurements": {"summary": "The barrier for electrons was compared with 10 measured junctions of β-(Al,Ga)₂O₃ on β-Ga₂O₃ (Bhuiyan et al., 2020, 2021 and 2023; Wakabayashi et al., 2018), each a valence offset from photoemission plus measured gaps, with up to 52% Al, which was rounded to eighths. Its mean error was 0.07 eV in a value and 0.12 eV in a change between two junctions, but nine of the ten come from one laboratory and are uncertain by 0.15 to 0.2 eV, and four are on (100), which isn't offered here since its calculated value depends by up to 0.2 eV on where the alloy's cell is cut. The barrier for holes, on which the type of alignment rests, failed its check, and the face's effect, alloys with In or more Al, other substrates and the gaps are unchecked.", "properties": {"barrier for electrons": {"bar": "met", "least_change_taken_as_resolved": "0.2 eV"}}, "failed": {"barrier for holes": "an error in a change of 0.133 eV, against a bar of 0.06 and 0.125 for predicting no change"}}, "warnings": "An alloy is one small ordered cell, the interfaces are undoped, and the atoms don't vibrate. Whether a layer could be grown, or would relax its strain, separate or take another structure, is untested.", "definitions": "The barrier for electrons is the second layer's conduction edge less the first's, and that for holes is the first's valence edge less the second's. Of the four methods, the last is the result, and the only one that the check against measurements speaks of. The substrate only sets the lattice in the plane. Strain is positive under tension, against a lattice that in an alloy is interpolated linearly between calculated ones.", "barriers_from_the_first_layer_into_the_second_eV": {"r²SCAN": {"electrons": 0.013, "holes": 0.22}, "HSE06": {"electrons": 0.047, "holes": 0.229}, "dielectric-dependent hybrid": {"electrons": 0.029, "holes": 0.193}, "that hybrid with spin–orbit coupling": {"electrons": 0.029, "holes": 0.193}}, "calculated_alignment": "between straddling and staggered, as one barrier is under 0.1 eV", "layers": [{"material": "β-Al₀.₅In₀.₅GaO₃", "is_an_ordered_model_of_an_alloy": true, "strains_along_the_cell_vectors_in_the_plane_percent": [-2.02, -1.97], "principal_strains_in_the_plane_percent": [-2.02, -1.97], "strain_along_the_growth_percent": 1.73, "mean_bonds_A": {"In–O": 2.13, "Al–O": 1.955, "Ga–O in tetrahedra": 1.841}, "electronic_permittivity_r2scan": 3.63, "share_of_exact_exchange": 0.276, "orbitals_of_the_edges_r2scan": {"valence": {"O 2p": 0.984, "Ga 3d": 0.01}, "conduction": {"O 2s": 0.281, "O 2p": 0.089, "In 5s": 0.232, "In 5p": 0.013, "Al 3s": 0.072, "Ga 4s": 0.302, "Ga 4p": 0.009}}, "gap_eV": {"r²SCAN": 2.763, "HSE06": 3.837, "dielectric-dependent hybrid": 4.813, "that hybrid with spin–orbit coupling": 4.815}, "structure_before_relaxing_A": {"symbols": ["O", "O", "O", "O", "O", "O", "O", "O", "O", "O", "O", "O", "In", "Al", "In", "Al", "Ga", "Ga", "Ga", "Ga"], "cell": [[12.254, 0.0, 0.0], [0.0, 3.039, 0.0], [-1.325409, 0.0, 5.788433]], "positions": [[1.876115, 0.0, 0.636728], [8.003115, 1.5195, 0.636728], [5.737354, 0.0, 1.487627], [11.864354, 1.5195, 1.487627], [9.554854, 0.0, 2.529545], [3.427854, 1.5195, 2.529545], [1.373737, 0.0, 3.258888], [7.500737, 1.5195, 3.258888], [5.191237, 0.0, 4.300806], [-0.935763, 1.5195, 4.300806], [9.052476, 0.0, 5.151705], [2.925476, 1.5195, 5.151705], [7.671462, 0.0, 1.817568], [1.544462, 1.5195, 1.817568], [3.257129, 0.0, 3.970865], [9.384129, 1.5195, 3.970865], [10.879431, 0.0, 1.186629], [4.752431, 1.5195, 1.186629], [0.04916, 0.0, 4.601804], [6.17616, 1.5195, 4.601804]]}, "structure_after_relaxing_A": {"symbols": ["O", "O", "O", "O", "O", "O", "O", "O", "O", "O", "O", "O", "In", "Al", "In", "Al", "Ga", "Ga", "Ga", "Ga"], "cell": [[12.254, 0.0, 0.0], [0.0, 3.039, 0.0], [-1.319117, 0.0, 5.817896]], "positions": [[1.738834, -0.0, 0.640081], [8.173853, 1.5195, 0.595891], [5.606272, -0.0, 1.463696], [11.862342, 1.5195, 1.456907], [9.720097, 0.0, 2.680736], [3.267965, 1.5195, 2.35381], [1.214786, -0.0, 3.13716], [7.666918, 1.5195, 3.464086], [5.328612, 0.0, 4.3542], [-0.927459, 1.5195, 4.360989], [9.19605, 0.0, 5.177815], [2.76103, 1.5195, 5.222005], [7.685194, -0.0, 1.931999], [1.407566, 1.5195, 1.752576], [3.249689, 0.0, 3.885897], [9.527317, 1.5195, 4.06532], [10.880198, -0.0, 1.184404], [4.627253, 1.5195, 1.117411], [0.054685, 0.0, 4.633492], [6.307631, 1.5195, 4.700485]]}}, {"material": "β-Al₀.₂₅In₀.₂₅Ga₁.₅O₃", "is_an_ordered_model_of_an_alloy": true, "strains_along_the_cell_vectors_in_the_plane_percent": [-1.02, -1.01], "principal_strains_in_the_plane_percent": [-1.02, -1.01], "strain_along_the_growth_percent": 0.82, "mean_bonds_A": {"In–O": 2.133, "Al–O": 1.945, "Ga–O": 2.001, "Ga–O in tetrahedra": 1.843}, "electronic_permittivity_r2scan": 3.7, "share_of_exact_exchange": 0.27, "orbitals_of_the_edges_r2scan": {"valence": {"O 2p": 0.981, "Ga 4p": 0.007, "Ga 3d": 0.005}, "conduction": {"O 2s": 0.305, "O 2p": 0.037, "In 5s": 0.124, "Al 3s": 0.037, "Ga 4s": 0.48, "Ga 4p": 0.015}}, "gap_eV": {"r²SCAN": 2.997, "HSE06": 4.113, "dielectric-dependent hybrid": 5.035, "that hybrid with spin–orbit coupling": 5.036}, "structure_before_relaxing_A": {"symbols": ["O", "O", "O", "O", "O", "O", "O", "O", "O", "O", "O", "O", "In", "Al", "Ga", "Ga", "Ga", "Ga", "Ga", "Ga"], "cell": [[12.254, 0.0, 0.0], [0.0, 3.039, 0.0], [-1.356653, 0.0, 5.714983]], "positions": [[1.872678, 0.0, 0.628648], [7.999678, 1.5195, 0.628648], [5.729324, 0.0, 1.468751], [11.856324, 1.5195, 1.468751], [9.541201, 0.0, 2.497448], [3.414201, 1.5195, 2.497448], [1.356146, 0.0, 3.217535], [7.483146, 1.5195, 3.217535], [5.168023, 0.0, 4.246232], [-0.958977, 1.5195, 4.246232], [9.024669, 0.0, 5.086335], [2.897669, 1.5195, 5.086335], [7.661651, 0.0, 1.794505], [1.534651, 1.5195, 1.794505], [3.235696, 0.0, 3.920478], [9.362696, 1.5195, 3.920478], [10.873026, 0.0, 1.171571], [4.746026, 1.5195, 1.171571], [0.024321, 0.0, 4.543411], [6.151321, 1.5195, 4.543411]]}, "structure_after_relaxing_A": {"symbols": ["O", "O", "O", "O", "O", "O", "O", "O", "O", "O", "O", "O", "In", "Al", "Ga", "Ga", "Ga", "Ga", "Ga", "Ga"], "cell": [[12.254, 0.0, 0.0], [0.0, 3.039, 0.0], [-1.344973, 0.0, 5.726846]], "positions": [[1.863826, -0.0, 0.700384], [8.060545, 1.5195, 0.471579], [5.551472, -0.0, 1.361045], [11.958972, 1.5195, 1.504156], [9.684866, 0.0, 2.599188], [3.313929, 1.5195, 2.453299], [1.331437, -0.0, 3.173533], [7.534432, 1.5195, 3.350351], [5.105568, -0.0, 4.176462], [-0.862609, 1.5195, 4.330888], [9.162024, 0.0, 5.180078], [2.814063, 1.5195, 5.012792], [7.634461, -0.0, 1.816306], [1.510571, 1.5195, 1.824376], [3.195751, -0.0, 3.849309], [9.488, 1.5195, 4.024526], [10.966371, 0.0, 1.237881], [4.564347, 1.5195, 1.074418], [0.121343, 0.0, 4.620053], [6.090899, 1.5195, 4.50784]]}}], "superlattice": {"thicknesses_A": {"β-Al₀.₂₅In₀.₂₅Ga₁.₅O₃": 14.3, "β-Al₀.₅In₀.₅GaO₃": 14.5}, "atoms_held": [1, 4, 7, 10, 13, 16, 19, 21, 23, 25, 26, 28, 31, 34, 37, 39, 41, 44, 46, 48, 51, 53, 54, 56, 58, 60, 63, 66, 69, 72, 75, 78, 80, 82, 85, 88, 91, 93, 95, 98], "structure_before_relaxing_A": {"symbols": ["O", "O", "O", "O", "O", "O", "O", "O", "O", "O", "O", "O", "O", "O", "O", "O", "O", "O", "O", "O", "O", "O", "O", "O", "O", "O", "O", "O", "O", "O", "In", "In", "In", "Al", "Al", "Al", "Ga", "Ga", "Ga", "Ga", "Ga", "Ga", "Ga", "Ga", "Ga", "Ga", "Ga", "Ga", "Ga", "Ga", "O", "O", "O", "O", "O", "O", "O", "O", "O", "O", "O", "O", "O", "O", "O", "O", "O", "O", "O", "O", "O", "O", "O", "O", "O", "O", "O", "O", "O", "O", "In", "In", "Al", "Al", "In", "In", "In", "Al", "Al", "Al", "Ga", "Ga", "Ga", "Ga", "Ga", "Ga", "Ga", "Ga", "Ga", "Ga"], "cell": [[12.254, 0.0, 0.0], [0.0, 3.039, 0.0], [5.593775, 0.0, 28.861855]], "positions": [[1.863826, 0.0, 0.700384], [12.772853, 0.0, 6.42723], [11.42788, 0.0, 12.154076], [8.060545, 1.5195, 0.471579], [6.715572, 1.5195, 6.198425], [5.370599, 1.5195, 11.925271], [5.551472, 0.0, 1.361045], [4.206499, 0.0, 7.087891], [2.861526, 0.0, 12.814737], [11.958972, 1.5195, 1.504156], [10.613999, 1.5195, 7.231002], [9.269026, 1.5195, 12.957848], [9.684866, 0.0, 2.599188], [8.339893, 0.0, 8.326034], [6.99492, 0.0, 14.05288], [3.313929, 1.5195, 2.453299], [1.968956, 1.5195, 8.180145], [12.877983, 1.5195, 13.906991], [1.331437, 0.0, 3.173533], [12.240464, 0.0, 8.900379], [7.534432, 1.5195, 3.350351], [6.189459, 1.5195, 9.077197], [5.105568, 0.0, 4.176462], [3.760595, 0.0, 9.903308], [11.391391, 1.5195, 4.330888], [10.046418, 1.5195, 10.057734], [9.162024, 0.0, 5.180078], [7.817051, 0.0, 10.906924], [2.814063, 1.5195, 5.012792], [13.72309, 1.5195, 10.739638], [7.634461, 0.0, 1.816306], [6.289488, 0.0, 7.543152], [4.944515, 0.0, 13.269998], [1.510571, 1.5195, 1.824376], [12.419598, 1.5195, 7.551222], [11.074625, 1.5195, 13.278068], [3.195751, 0.0, 3.849309], [14.104778, 0.0, 9.576155], [9.488, 1.5195, 4.024526], [8.143027, 1.5195, 9.751372], [10.966371, 0.0, 1.237881], [9.621398, 0.0, 6.964727], [8.276425, 0.0, 12.691573], [4.564347, 1.5195, 1.074418], [3.219374, 1.5195, 6.801264], [14.128401, 1.5195, 12.52811], [12.375343, 0.0, 4.620053], [11.03037, 0.0, 10.346899], [6.090899, 1.5195, 4.50784], [4.745926, 1.5195, 10.234686], [9.970843, 0.0, 17.866144], [8.651726, 0.0, 23.68404], [4.151862, 1.5195, 17.821954], [15.086745, 1.5195, 23.63985], [13.838281, 0.0, 18.689759], [12.519164, 0.0, 24.507655], [7.840351, 1.5195, 18.68297], [6.521234, 1.5195, 24.500866], [5.698106, 0.0, 19.906799], [16.632989, 0.0, 25.724695], [11.499974, 1.5195, 19.579873], [10.180857, 1.5195, 25.397769], [10.765912, 0.0, 14.545327], [9.446795, 0.0, 20.363223], [8.127678, 0.0, 26.181119], [4.964044, 1.5195, 14.872253], [15.898927, 1.5195, 20.690149], [14.57981, 1.5195, 26.508045], [14.879738, 0.0, 15.762367], [13.560621, 0.0, 21.580263], [12.241504, 0.0, 27.398159], [8.623667, 1.5195, 15.769156], [7.30455, 1.5195, 21.587052], [5.985433, 1.5195, 27.404948], [6.493176, 0.0, 16.585982], [5.174059, 0.0, 22.403878], [16.108942, 0.0, 28.221774], [12.312156, 1.5195, 16.630172], [10.993039, 1.5195, 22.448068], [9.673922, 1.5195, 28.265964], [15.917203, 0.0, 19.158062], [14.598086, 0.0, 24.975958], [9.639575, 1.5195, 18.978639], [8.320458, 1.5195, 24.796535], [12.800815, 0.0, 15.294064], [11.481698, 0.0, 21.11196], [10.162581, 0.0, 26.929856], [6.824443, 1.5195, 15.473487], [5.505326, 1.5195, 21.291383], [16.440209, 1.5195, 27.109279], [6.858207, 0.0, 18.410467], [5.53909, 0.0, 24.228363], [12.859262, 1.5195, 18.343474], [11.540145, 1.5195, 24.16137], [9.605811, 0.0, 16.041659], [8.286694, 0.0, 21.859555], [6.967577, 0.0, 27.677451], [3.604757, 1.5195, 16.108652], [14.53964, 1.5195, 21.926548], [13.220523, 1.5195, 27.744444]]}, "structure_after_relaxing_A": {"symbols": ["O", "O", "O", "O", "O", "O", "O", "O", "O", "O", "O", "O", "O", "O", "O", "O", "O", "O", "O", "O", "O", "O", "O", "O", "O", "O", "O", "O", "O", "O", "In", "In", "In", "Al", "Al", "Al", "Ga", "Ga", "Ga", "Ga", "Ga", "Ga", "Ga", "Ga", "Ga", "Ga", "Ga", "Ga", "Ga", "Ga", "O", "O", "O", "O", "O", "O", "O", "O", "O", "O", "O", "O", "O", "O", "O", "O", "O", "O", "O", "O", "O", "O", "O", "O", "O", "O", "O", "O", "O", "O", "In", "In", "Al", "Al", "In", "In", "In", "Al", "Al", "Al", "Ga", "Ga", "Ga", "Ga", "Ga", "Ga", "Ga", "Ga", "Ga", "Ga"], "cell": [[12.254, 0.0, 0.0], [0.0, 3.039, 0.0], [5.593775, 0.0, 28.861855]], "positions": [[1.787159, -0.0, 0.664312], [12.772853, 0.0, 6.42723], [11.393641, -0.0, 12.134326], [8.187957, 1.5195, 0.539216], [6.715572, 1.5195, 6.198425], [5.347977, 1.5195, 11.942723], [5.589893, 0.0, 1.356126], [4.206499, 0.0, 7.087891], [2.889027, 0.0, 12.884529], [11.911076, 1.5195, 1.489197], [10.613999, 1.5195, 7.231002], [9.2362, 1.5195, 12.917588], [9.703369, 0.0, 2.607324], [8.339893, 0.0, 8.326034], [7.022502, 0.0, 14.094861], [3.288267, 1.5195, 2.453372], [1.968956, 1.5195, 8.180145], [12.871427, 1.5195, 13.796428], [1.316271, -0.0, 3.162339], [12.240464, 0.0, 8.900379], [7.537763, 1.5195, 3.36669], [6.189459, 1.5195, 9.077197], [5.09977, -0.0, 4.163931], [3.760595, 0.0, 9.903308], [11.396275, 1.5195, 4.350929], [10.046418, 1.5195, 10.057734], [9.162024, 0.0, 5.180078], [7.793231, -0.0, 10.900649], [2.814063, 1.5195, 5.012792], [13.747581, 1.5195, 10.737717], [7.658499, 0.0, 1.853287], [6.289488, 0.0, 7.543152], [4.98642, 0.0, 13.304793], [1.467798, 1.5195, 1.782269], [12.419598, 1.5195, 7.551222], [11.027726, 1.5195, 13.24052], [3.171314, -0.0, 3.844593], [14.104778, 0.0, 9.576155], [9.509812, 1.5195, 4.021088], [8.143027, 1.5195, 9.751372], [10.930833, -0.0, 1.168042], [9.621398, 0.0, 6.964727], [8.250013, -0.0, 12.689592], [4.577316, 1.5195, 1.136423], [3.219374, 1.5195, 6.801264], [14.187332, 1.5195, 12.499784], [12.375343, 0.0, 4.620053], [11.020374, -0.0, 10.333354], [6.090899, 1.5195, 4.50784], [4.752161, 1.5195, 10.235963], [9.974512, 0.0, 17.872542], [8.651726, 0.0, 23.68404], [4.183392, 1.5195, 17.830729], [15.086745, 1.5195, 23.63985], [13.838281, 0.0, 18.689759], [12.528143, 0.0, 24.485668], [7.840351, 1.5195, 18.68297], [6.521052, 1.5195, 24.496943], [5.698106, 0.0, 19.906799], [16.64616, 0.0, 25.728485], [11.499974, 1.5195, 19.579873], [10.183917, 1.5195, 25.402071], [10.808414, 0.0, 14.59113], [9.446795, 0.0, 20.363223], [8.126283, -0.0, 26.174163], [4.987569, 1.5195, 14.851525], [15.898927, 1.5195, 20.690149], [14.598959, 1.5195, 26.500749], [14.925188, 0.0, 15.788181], [13.560621, 0.0, 21.580263], [12.239848, -0.0, 27.343613], [8.632221, 1.5195, 15.7661], [7.30455, 1.5195, 21.587052], [6.012908, 1.5195, 27.427969], [6.495051, 0.0, 16.589559], [5.174059, 0.0, 22.403878], [16.147181, 0.0, 28.218411], [12.328004, 1.5195, 16.639615], [10.993039, 1.5195, 22.448068], [9.620378, 1.5195, 28.269591], [15.917203, 0.0, 19.158062], [14.603101, 0.0, 24.975235], [9.639575, 1.5195, 18.978639], [8.321965, 1.5195, 24.800171], [12.860162, 0.0, 15.323148], [11.481698, 0.0, 21.11196], [10.152057, -0.0, 26.945134], [6.825413, 1.5195, 15.48464], [5.505326, 1.5195, 21.291383], [16.467128, 1.5195, 27.104057], [6.85565, -0.0, 18.418823], [5.53909, 0.0, 24.228363], [12.861775, 1.5195, 18.354271], [11.540145, 1.5195, 24.16137], [9.618844, 0.0, 16.056874], [8.286694, 0.0, 21.859555], [7.000617, 0.0, 27.696621], [3.652574, 1.5195, 16.112226], [14.53964, 1.5195, 21.926548], [13.210365, 1.5195, 27.703252]]}}, "run_times": ["r²SCAN relaxation of a strained layer in the DFT code, 2 runs (20 atoms): 42 to 63 s each on 16 vCPUs (Intel Xeon).", "r²SCAN bands and permittivity of a strained layer in the DFT code, 2 runs (20 atoms): 69 to 110 s each on 16 vCPUs (AMD EPYC).", "r²SCAN, HSE06, dielectric-dependent hybrid and spin–orbit levels of a strained layer in the DFT code, 2 runs (20 atoms): 65 to 191 s each on 16 vCPUs (AMD EPYC).", "r²SCAN relaxation of the superlattice (100 atoms): 135 s on 16 vCPUs (Intel Xeon)."]}